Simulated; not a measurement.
{"formula": "Ba3V2S8", "space_group": "R-3m", "property": "Seebeck coefficient against doping and temperature", "of": {"carriers": "electrons"}, "method": {"name": "Boltzmann equation at a constant relaxation time, on r²SCAN's bands with spin–orbit coupling and without rVV10", "program": "The DFT code and BoltzTraP2 26.3.1", "known_error": "In our only tests with gaps over 1 eV in r²SCAN, on three oxides and TiCoSb, whose gaps reach 2.2 eV, it fell short of all 14 measured coefficients, typically by a third. Our checks add no k-points between the lines that a note describes, so a value can occasionally be off by several times what they show, above all where many bands cross near an edge, as in a supercell."}, "notes": ["Each mass is that of one parabolic band with as many electrons and the same conductivity or Seebeck coefficient.", "The values without an axis are for grains of all orientations side by side.", "While one sign of carrier conducts, the coefficient depends on how the relaxation time changes with energy, and not on its length. The second set of values has scattering in proportion to the density of states, which in doped crystals missed measurements by more, nearly always falling short, and sometimes had the wrong sign.", "The highest power factor is sought among the dopings of 10¹⁷ to 10²¹ per cm³ that give the coefficient the carriers' own sign, and leave the Fermi level within 0.5 eV of the gap.", "Doping only moves the Fermi level in the static crystal's bands, which is crude at 10²¹ per cm³. Phonon drag and polarons are left out, and whether the crystal can be so doped or so heated isn't calculated.", "The remaining notes are on the crystal's structure and ground state.", "The gap in r²SCAN+rVV10 is typically 20 to 30% too narrow, by our tests."], "caution": "Some of these results are doubtful; see the notes after them.", "values": {"net_doping_per_cm3": [1e+18, 1e+19, 1e+20, 1e+21], "seebeck_coefficient_microvolt_per_K": {"300 K": [-691, -493, -295, -105], "600 K": [-744, -546, -347, -148], "900 K": [-749, -578, -380, -181]}, "seebeck_coefficient_with_scattering_by_density_of_states_microvolt_per_K": {"300 K": [-652, -454, -257, -70], "600 K": [-716, -517, -319, -123], "900 K": [-656, -557, -360, -164]}, "seebeck_coefficient_by_axis_microvolt_per_K": {"a": {"300 K": [-693, -494, -297, -105], "600 K": [-744, -546, -347, -147], "900 K": [-742, -579, -381, -183]}, "c": {"300 K": [-688, -490, -292, -105], "600 K": [-745, -546, -348, -149], "900 K": [-760, -575, -376, -177]}}, "conductivity_over_relaxation_time_1e18_per_ohm_m_s": {"300 K": [0.011, 0.11, 1.1, 9.7], "600 K": [0.008, 0.079, 0.78, 6.7], "900 K": [0.0058, 0.057, 0.56, 5.0]}, "conductivity_over_relaxation_time_by_axis_1e18_per_ohm_m_s": {"a": {"300 K": [0.011, 0.11, 1.1, 9.5], "600 K": [0.0077, 0.077, 0.76, 6.5], "900 K": [0.0057, 0.055, 0.55, 4.8]}, "c": {"300 K": [0.012, 0.12, 1.2, 10], "600 K": [0.0085, 0.085, 0.84, 7.2], "900 K": [0.0062, 0.061, 0.6, 5.3]}}, "undoped_seebeck_coefficient_microvolt_per_K": {"900 K": 568}, "undoped_seebeck_coefficient_with_scattering_by_density_of_states_microvolt_per_K": {"900 K": 764}, "undoped_seebeck_coefficient_by_axis_microvolt_per_K": {"a": {"900 K": 637}, "c": {"900 K": 287}}, "undoped_conductivity_over_relaxation_time_1e18_per_ohm_m_s": {"900 K": 0.0017}, "undoped_conductivity_over_relaxation_time_by_axis_1e18_per_ohm_m_s": {"a": {"900 K": 0.002}, "c": {"900 K": 0.001}}, "undoped_carriers_of_each_sign_per_cm3": {"900 K": 6e+16}, "fermi_level_above_the_conduction_band_bottom_eV": {"300 K": [-0.15, -0.09, -0.03, 0.05], "600 K": [-0.35, -0.24, -0.11, 0.02], "900 K": [-0.58, -0.4, -0.22, -0.03]}, "conductivity_mass_in_electron_masses": {"300 K": [2.5, 2.5, 2.5, 2.9], "600 K": [3.5, 3.5, 3.6, 4.2], "900 K": [4.9, 4.9, 5.0, 5.7]}, "seebeck_mass_in_electron_masses": {"300 K": [4.6, 4.6, 4.6, 3.8], "600 K": [3.5, 3.5, 3.4, 3.0], "900 K": [3.0, 3.0, 3.0, 2.7]}, "highest_power_factor_over_relaxation_time_1e10_W_per_m_K2_s": {"300 K": 14, "600 K": 16, "900 K": 16}, "doping_at_that_power_factor_per_cm3": {"300 K": 4e+20, "600 K": 6e+20, "900 K": 9e+20}, "seebeck_coefficient_at_that_power_factor_microvolt_per_K": {"300 K": -173, "600 K": -194, "900 K": -194}, "gap_of_these_bands_eV": 1.48}, "structure": {"cell": {"a": 6.659, "c": 26.192}, "sites": [["Ba", "3a", 0, 0, 0], ["Ba", "6c", 0, 0, 0.2096], ["V", "6c", 0, 0, 0.4077], ["S", "6c", 0, 0, 0.3265], ["S", "18h", 0.1613, 0.8387, 0.1043]], "relaxed_in": "r²SCAN+rVV10", "starting_structure": "a calculated one from the Open Quantum Materials Database"}, "ground_state": {"method": "r²SCAN+rVV10", "program": "dft", "energy_above_hull_meV_per_atom": 0, "magnetic_order": "none"}, "notes_on_the_results": {"notes": ["The undoped crystal's own electrons and holes change the coefficient by 10 μV/K or more up to 10¹⁸ per cm³ at 900 K, and the second set's often at heavier doping and lower temperature too. Those values hang on the gap, and on giving electrons and holes the same relaxation time. r²SCAN usually makes a gap too narrow. HSE06 gives these bands a gap of 2.12 eV.", "The bands have a gap of 1.48 eV, against a gap of 1.48 eV without spin–orbit coupling.", "Within 0.3 eV of their bottom, the conduction bands have minima at the zone-boundary point k = (0.5, 0, 0.5) (3 valleys), at the zone-boundary point k = (0, 0.5, 1) (3 valleys, 0.20 eV higher) and at the zone-boundary point k = (0, 0, 1.5) (one valley, 0.26 eV higher). Here k is in the reciprocal axes of the conventional cell. Valleys with a barrier of under 15 meV between them count as one. Where two bands cross, the interpolation can make the crossing look like a valley.", "The sums count the calculated bands' states within 1.2 eV of the band edges, with BoltzTraP2's limit on the Fermi function's argument (fd._FD_XMAX) set to 60. For the second set, our script finds the mean squared velocity at each energy in bins of 0.005 meV, on up to eight randomly shifted k-meshes.", "BoltzTraP2 interpolated the bands from 326 k-points that symmetry leaves distinct, and misses further points near the edges by about 1 meV. The crystal's lattice planes lie up to 8.7 Å apart, so each k-point near a band edge was put on a line of 16 across the zone, at right angles to those planes. As a check, the sums were repeated with lines of half as many, and with a Fourier series that is smoother from one line to the next, each time with other random shifts. That changes the given tables of Seebeck coefficients and conductivities by 1% or less, with a coefficient's size taken as at least 86 μV/K and at most 500.", "The undoped values hang on the gap, and the coefficient above all on the assumption that electrons and holes have the same relaxation time. At 900 K they hold only for a perfect crystal, since a real one's defects can outnumber so few carriers. At 300 and 600 K so few carriers cross the gap that they aren't given."]}, "run_times": {"this_property": ["r²SCAN single point, 2 runs (13 atoms): 4 s (36 k-points) and 9 s (196 k-points) on 4 vCPUs (AMD EPYC).", "r²SCAN single point with band energies, 3 runs (13 atoms, 36 k-points): from 6 s (bands at 11 k-points) to 10 s (bands at 38 k-points) on 4 vCPUs (AMD EPYC), summing to 26 s.", "r²SCAN+SOC single point with band energies, 3 runs (13 atoms, 36 k-points): from 11 s (bands at 20 k-points) to 32 s (bands at 106 k-points) on 16 vCPUs (AMD EPYC), summing to 56 s.", "r²SCAN+SOC single point with band energies (13 atoms, 36 k-points, bands at 218 k-points): 1.8 min on 16 vCPUs (Intel Xeon).", "BoltzTraP2, band interpolation and Boltzmann transport, 3 runs (13 atoms, 14 bands): from 18 s (326 irreducible k-points) to 24 s (206 irreducible k-points) on 4 vCPUs (AMD EPYC), summing to 65 s.", "BoltzTraP2, band interpolation and search for valleys (13 atoms, 14 bands, 114 irreducible k-points): 2 s on 4 vCPUs (AMD EPYC).", "Together these used 51 vCPU-minutes."]}}